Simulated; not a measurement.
{"formula": "SrNi4In6", "space_group": "I-42m", "property": "relaxed structure and formation energy", "method": {"name": "r²SCAN", "program": "dft", "known_error": "On alloys and other crystals with few anions or none in our tests, it missed measured formation enthalpies by 0.05 eV per atom and volumes by 1.5% on average. Its competing phases and elements may have used any of our builds. Put on one zero, their energies agreed within 0.13 meV per atom in nine of ten, but about one magnetic run in fifty ended in another state."}, "notes": ["A learned potential took the relaxation's first steps, and DFT finished it. No distortion of lower symmetry was looked for, except any that an order of spins or orbitals brings, so the crystal may be unstable against one.", "The hull is built from a list of measured and predicted phases of these elements, in the same method. Most of those were relaxed by a learned potential and then loosely by DFT, which in a few left the potential's cell as it was.", "In our tests the cohesive energies of 22 transition metals missed by 0.4 eV per atom on average, and a compound carries its elements' errors in proportion.", "The states at the Fermi level are averaged over about 0.1 eV.", "A label such as In1 counts that element's sites, in the structure's order.", "The formation energy is relative to fcc Sr (ferromagnetic in r²SCAN, unlike the real metal; the moments lower that metal by about 8 meV per Sr atom), ferromagnetic fcc Ni and tetragonal In.", "Our list of phases has no other structure of this formula, so none was compared."], "structure": {"cell": {"a": 6.727, "c": 9.562}, "sites": [["Sr", "2a", 0, 0, 0], ["Ni", "8i", 0.1563, 0.1563, 0.4267], ["In", "4c", 0, 0.5, 0], ["In", "8i", 0.1847, 0.1847, 0.7084]], "relaxed_in": "r²SCAN", "before_relaxation": {"source": "a calculated one from the Alexandria database", "space_group": "I-42m", "cell": {"a": 6.797, "c": 9.693}, "sites": [["Sr", "2a", 0, 0, 0], ["Ni", "8i", 0.1564, 0.1564, 0.4275], ["In", "4c", 0, 0.5, 0], ["In", "8i", 0.1849, 0.1849, 0.7096]]}}, "values": {"formation_energy_eV_per_atom": -0.29, "energy_above_hull_meV_per_atom": 41, "cohesive_energy_eV_per_atom": 3.45, "band_gap_eV": 0.0, "states_at_fermi_level_per_eV_per_atom": 0.49, "unenhanced_sommerfeld_coefficient_mJ_per_K2_per_mol_of_atoms": 1.16, "density_g_per_cm3": 7.76, "volume_Å3_per_atom": 19.67, "magnetic_order": "none", "dimensions_of_bonding": 3, "is_polar": false, "nearest_neighbours_Å": {"Ni–Ni": 2.53, "Ni–In": 2.58, "Sr–In": 3.3}, "neighbours": {"Sr": "12 In (4 at 3.30, 4 at 3.36 and 4 at 3.60 Å) and 4 Ni at 3.34 Å", "Ni": "2 Ni at 2.53 Å, 6 In at 2.58 to 2.71 Å and 1 Sr at 3.34 Å [1 more Ni at 2.97 Å]", "In1": "4 Ni at 2.63 Å, 4 In at 3.16 Å and 2 Sr at 3.36 Å", "In2": "4 Ni (1 at 2.58, 2 at 2.64 and 1 at 2.71 Å), 7 In (2 at 3.16, 1 at 3.51 and 4 at 3.57 Å) and 2 Sr at 3.30 and 3.60 Å"}, "lowest_mixture_of_other_formulas": [{"formula": "NiIn", "space_group": "P6/mmm", "share_of_atoms": 0.727, "formation_energy_eV_per_atom": -0.222, "structure_is_from": "the Materials Project"}, {"formula": "SrIn2", "space_group": "P6_3/mmc", "share_of_atoms": 0.273, "formation_energy_eV_per_atom": -0.621, "structure_is_from": "the Materials Project"}], "energy_above_that_mixture_meV_per_atom": 41}, "notes_on_the_results": {"notes": ["The relaxed crystal is itself among the listed phases, one from Alexandria.", "No lower state came from starting with parallel or opposed spins."]}, "run_times": {"relaxation_and_ground_state": ["The learned potential PET-OMat, first guess at the structure, which DFT may not use (11 atoms): 9 s on 4 vCPUs (AMD EPYC).", "r²SCAN single point, 7 runs (11 atoms): from 12 s (144 k-points, light settings) to 29 s (144 k-points, spin-polarised, light settings) on 4 vCPUs (AMD EPYC), summing to 2.4 min.", "r²SCAN single point, 4 runs (spin-polarised, light settings): from 14 s to 17 s (both of those: 22 atoms, 72 k-points) on 16 vCPUs (AMD EPYC), summing to 61 s.", "r²SCAN relaxation (11 atoms, 200 k-points, 5 steps): 11 s on 16 vCPUs (AMD EPYC).", "r²SCAN single point with band energies (11 atoms, 200 k-points, bands at 106 k-points): 16 s on 16 vCPUs (AMD EPYC).", "Together these used 34 vCPU-minutes."]}}